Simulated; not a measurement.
{"formula": "Na2PbMgF6", "space_group": "R3", "property": "Bader charges", "method": {"name": "r²SCAN, with Bader's analysis of the density", "program": "our DFT code", "known_error": "In our tests on over 100 crystals, our DFT code's and VASP's mean charges of an element differed by 0.01 e in the median, and by about 0.3 e at most, in perchlorates, where our DFT code's match a calculation with all the electrons."}, "notes": ["A Bader charge is not an oxidation state: in a salt it's usually smaller, and in an alloy it also counts how the atoms share the space.", "Our own script averages the atoms' charges, and gives any maximum of the density on a bond between two like atoms of a non-metal or metalloid to those atoms.", "The values leave out spin–orbit coupling.", "The remaining notes are on the crystal's structure and ground state.", "Without spin–orbit coupling, the gap in r²SCAN of a halide of Tl or Pb is typically about 10% too narrow.", "With spin–orbit coupling a gap in r²SCAN is usually too narrow, so it needn't be nearer the real one than the gap without."], "structure": {"cell": {"a": 5.696, "c": 15.016}, "sites": [["Na", "3a", 0, 0, 0], ["Na", "3a", 0, 0, 0.4893], ["Pb", "3a", 0, 0, 0.2119], ["Mg", "3a", 0, 0, 0.6984], ["F", "9b", 0.0166, 0.2783, 0.6106], ["F", "9b", 0.0145, 0.6377, 0.4309]], "relaxed_in": "r²SCAN", "starting_structure": "a calculated one from the Alexandria database"}, "values": {"mean_charges_e": {"Na": 0.9, "Pb": 1.59, "Mg": 1.79, "F": -0.86}, "mean_basin_volumes_Å3": {"Na": 8.2, "Pb": 22.0, "Mg": 4.6, "F": 16.2}}, "ground_state": {"method": "r²SCAN", "program": "our DFT code", "energy_above_hull_meV_per_atom": 58, "magnetic_order": "none"}, "run_times": {"this_property": ["Our DFT code, r²SCAN single point with Bader charges (10 atoms, 320 k-points): 22 s on 4 vCPUs (Intel Xeon)."]}}